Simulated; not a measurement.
{"formula": "CeB6", "space_group": "Pm-3m", "property": "the thermal expansion, the Grüneisen parameter, and the volume and bulk modulus when warm", "method": {"name": "quasi-harmonic phonons, starting from the crystal as relaxed in r²SCAN", "program": "The DFT code; the learned potential PET-OMat", "settings": {"functional": "PBEsol", "axes": false}, "run_in": "PBEsol", "by_quantity": ["bulk modulus: PBEsol, Reuss's bound at 300 K, on the crystal relaxed again in that", "Grüneisen parameter, linear thermal expansion: PBEsol, quasi-harmonic to first order, at 300 K, on the crystal relaxed again in that", "heat capacity: PBEsol, quasi-harmonic to first order, at constant pressure, with the electrons' part, if any, at 300 K, on the crystal relaxed again in that", "mean linear thermal expansion: PBEsol, quasi-harmonic to first order, on the crystal relaxed again in that"], "in_general": "Phonons at a few wavevectors are calculated with the crystal pulled and pushed, after relaxing it in the chosen functional. Grüneisen's relation gives the expansion, at the volume of 0 K. Further anharmonicity and magnetic disorder are left out. For 50 simple crystals at 300 K, PBEsol and r²SCAN were typically 5–10% off measurement, and one time in ten a quarter off (Adachi, 2009; Corruccini and Gniewek, 1961; others). The DFT code gives the forces and stresses. Our own scripts take the compliance and the phonons by finite differences, and sum over the modes. Learned potentials, on structures that they relaxed, usually guide the choice of wavevectors and swelling.", "caveats": ["Learned potentials only chose its wavevectors and screened its stability.", "This first-order formula was chosen here over the full quasi-harmonic one because it matched measured expansions better, and this crystal may have been among those compared."]}, "structure": {"cell": {"a": 4.127}, "sites": [["Ce", "1a", 0, 0, 0], ["B", "6f", 0.1993, 0.5, 0.5]], "relaxed_in": "r²SCAN", "starting_structure": "a measured one from the Crystallography Open Database"}, "values": {"mean_linear_thermal_expansion_at_300_K_by_PBEsol_in_10⁻⁶/K": 5.6, "mean_linear_thermal_expansion_from_300_to_1000_K_by_PBEsol_in_10⁻⁶/K": 7.9, "mean_Grüneisen_parameter_at_300_K_by_PBEsol": 1.19, "thermal_pressure_coefficient_at_300_K_by_PBEsol_in_MPa/K": 2.86, "Reuss_bulk_modulus_at_300_K_by_PBEsol_in_GPa": "168.9 (and 175.8 at 0 K without vibrations)", "heat_capacity_at_constant_pressure_at_300_K_by_PBEsol_in_J/(K·mol_of_atoms)": 14.4, "volume_at_300_K_with_vibrations_by_PBEsol_in_Å³_per_atom": "9.9 (and 9.77 without them)", "mean_linear_thermal_expansion_at_300_K_in_the_full_quasi-harmonic_approximation_by_PBEsol_in_10⁻⁶/K": 5.7, "share_of_the_positive_part_of_the_expansion_at_300_K_that_modes_with_a_negative_Grüneisen_parameter_cancel_by_PBEsol_in_%": 0}, "notes_on_the_results": {"notes": ["Thermal expansion, quasi-harmonic to first order, in the DFT code with PBEsol, after relaxing the crystal again in that method, to 9.77 Å³ per atom. Its largest moment there is 0.55 μB, where r²SCAN gave 0.95. The phonons are frozen waves at 2 special wavevectors, in supercells of up to 28 atoms, with the crystal pulled and pushed by up to 0.8%. As a check, a set that samples the zone more coarsely (one special wavevector, in a supercell of 28 atoms) gives a mean coefficient of 5.6 × 10⁻⁶/K and a mean Grüneisen parameter of 1.20. Both sets were chosen by the learned potential PET-OMat, which gives 3.5 × 10⁻⁶/K for the mean coefficient, on a structure that the potential relaxed and DFT didn't.", "At 300 K the mean linear coefficient is 5.6 × 10⁻⁶/K. The mean coefficient is 3.0 at 100 K, 4.3 at 200 K, 6.6 at 400 K, 7.4 at 500 K, 8.4 at 700 K, 9.3 at 1000 K and 9.8 at 1300 K, and averages 7.9 from 300 to 1000 K. The modes and the stiffness are kept as at 0 K, so a real crystal's coefficient usually rises further when hot.", "At 300 K the coefficient is the mean Grüneisen parameter, 1.19, times the heat capacity, 2.39 J/(K cm³), over three times the bulk modulus, 170.5 GPa by Reuss's bound, all at the volume that zero-point motion gives at 0 K. The first two multiply to the thermal pressure coefficient, by which the pressure rises at fixed volume: 2.86 MPa/K. The full quasi-harmonic approximation, which lets the crystal soften as it swells and here, as a simplification, takes each frequency as a straight line in the strain, gives 5.7 × 10⁻⁶/K, which is no surer.", "The lowest third of the modes, at 232 cm⁻¹ on average and with 57% of their kinetic energy on B, have a Grüneisen parameter of 1.54, and add 3.7 × 10⁻⁶/K to the mean coefficient. For the middle third (580 cm⁻¹, 100% on B) those are 0.61 and 0.9, and for the highest (985 cm⁻¹, 100% on B) 1.03 and 0.6. In the coarser set of wavevectors the parameters differ from these by up to 0.11, and the frequencies by up to 1%. The electrons add 0.3 × 10⁻⁶/K to the mean coefficient. Modes with a negative Grüneisen parameter cancel under 1% of what the rest adds. In the coarser set that share is 1%.", "Zero-point motion changes the static crystal's volume by +1.03%, and warming to 300 K by a further +0.31%, which makes 9.90 Å³ per atom. That takes the bulk modulus from the static crystal's 175.8 GPa to 168.9. The heat capacity at 300 K is 14.3 J/(K·mol of atoms) at constant volume, and 14.4 at constant pressure. Of each, 0.5 is the electrons'.", "The calculated modes' frequencies follow, in cm⁻¹ at the volume of 0 K, with each one's Grüneisen parameter under an even pressure in brackets. At q = (1/4, 1/4, 0), which stands for 50.0% of the zone: 79 (2.38), 87 (2.97), 97 (2.15), 211 (0.83), 307 (0.99), 367 (1.09), 432 (0.40), 455 (0.25), 488 (−0.16), 537 (0.99), 557 (0.67), 573 (0.51), 697 (0.97), 699 (0.99), 707 (1.05), 828 (0.87), 879 (0.98), 894 (0.92), 1163 (1.31), 1170 (1.33), 1277 (1.40). At q = (1/2, 1/4, 1/4), which stands for 50.0% of the zone: 91 (2.78), 96 (2.57), 96 (2.60), 311 (0.17), 326 (−0.01), 335 (0.59), 417 (0.64), 469 (0.11), 536 (0.66), 560 (0.78), 563 (0.71), 582 (0.57), 696 (1.09), 706 (1.12), 709 (1.11), 784 (0.77), 848 (0.80), 936 (1.00), 1171 (1.33), 1186 (1.36), 1235 (1.38). Here q is in the reciprocal axes of the conventional cell.", "In DFT the crystal is stable at the wavevectors that were calculated, near the volume that zero-point motion gives it, and hasn't been tested elsewhere. The electrons are smeared by 0.25 eV, which can hide an instability that comes from states near the Fermi level. The crystal is stable throughout the zone in the learned potential PET-OMat, on a structure that the potential relaxed and DFT didn't. Left out are defects, melting and other changes of phase, and any anharmonicity beyond the modes' shift with strain. The spins keep their order at 0 K, so what its loss does to the volume, which makes Invar and other magnets shrink, is left out too. Ce keeps one valence at every temperature here, though in some real metals that changes, and the volume with it. Where Ce's does, it adds to the expansion."]}, "run_times": {"this_calculation": ["PBEsol single point, 10 runs (spin-polarised): from 10 s (7 atoms, 1,372 k-points) to 1.9 min (14 atoms, 648 k-points) on 4 vCPUs (Intel Xeon), summing to 3.7 min.", "PBEsol single point, 25 runs (spin-polarised): from 44 s (28 atoms, 96 k-points) to 2.9 min (28 atoms, 112 k-points) on 16 vCPUs, summing to 35 min.", "PBEsol relaxation (14 atoms, 300 k-points, spin-polarised, 5 steps): 20 s on 16 vCPUs (AMD EPYC).", "The learned potential PET-OMat, relaxation, and quasi-harmonic phonons in supercells (7-atom unit cell): 60 s on 4 vCPUs (AMD EPYC).", "Together these used 9.8 vCPU-hours."]}}